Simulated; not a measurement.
{"formula": "KYbW2O8", "space_group": "C2/c", "property": "relaxed structure and ground state", "method": {"name": "AM05", "program": "VASP 6.6.1", "in_general": "The crystal is relaxed with density functional theory in VASP, a plane-wave PAW code, using AM05, a GGA functional, with spin. DFT starts from a learned potential's guess (PET-MAD or PET-OMat) where that lies near the starting structure, and from the starting structure too where the guess goes far. A few collinear magnetic orders are tried wherever a moment survives, and the relaxation keeps the starting symmetry unless such an order lowers it. All this is at 0 K, for perfectly ordered crystals, without zero-point energy, spin–orbit coupling, a Hubbard U or long-range dispersion forces. VASP gives the energies, forces and stresses, and our own optimiser moves the atoms and the cell, with the stress corrected for the finite cutoff.", "caveats": ["The ground state's runs didn't search the filling of the open d or f shell, so a state of lower energy, perhaps with a gap, may have been missed."]}, "notes": ["Yb's 4f electrons are in the valence. Functionals often place such levels poorly, and we haven't tested AM05 on them."], "values": {"volume_Å3_per_atom": 13.05, "density_g_per_cm3": 7.5, "band_gap_eV": 0.0, "magnetic_order": "ferromagnetic", "net_spin_moment_μB_per_formula_unit": 1.0, "largest_atomic_spin_moment_μB": 0.81}, "structure": {"cell": {"a": 10.715, "b": 10.344, "c": 7.486, "beta": 130.97}, "sites": [["K", "4e", 0, 0.2041, 0.25], ["Yb", "4e", 0, 0.7726, 0.25], ["W", "8f", 0.1973, 0.4999, 0.7334], ["O", "8f", 0.0202, 0.3912, 0.9667], ["O", "8f", 0.1295, 0.0879, 0.6907], ["O", "8f", 0.1915, 0.4275, 0.4461], ["O", "8f", 0.2175, 0.1559, 0.1216]], "relaxed_in": "AM05", "starting_structure": "a calculated one from the Materials Project", "before_relaxation": {"space_group": "C2/c", "cell": {"a": 11.215, "b": 10.847, "c": 7.488, "beta": 131.01}, "sites": [["K", "4e", 0, 0.2136, 0.25], ["Yb", "4e", 0, 0.7749, 0.25], ["W", "8f", 0.1947, 0.4967, 0.7015], ["O", "8f", 0.01, 0.3902, 0.961], ["O", "8f", 0.1493, 0.1068, 0.7021], ["O", "8f", 0.1848, 0.4412, 0.4371], ["O", "8f", 0.1944, 0.1422, 0.1247]]}}, "notes_on_the_results": {"notes": ["Relaxed KYbW₂O₈: space group C2/c, 24 atoms in the primitive cell, 13.05 Å³ per atom, 7.50 g/cm³", "Neighbours: K has 12 O (10 at 2.79 to 3.09 and 2 at 3.47 Å) [2 more O at 3.84 Å]. Yb has 8 O (6 at 2.24 to 2.28 and 2 at 2.78 Å). W has 6 O at 1.79 to 2.24 Å [WO₆ octahedron, uneven bonds, angles 73 to 104°]. O1 has 2 W at 1.97 and 2.09 Å, 1 Yb at 2.26 Å and 1 K at 2.98 Å. O2 has 1 W at 1.79 Å, 1 Yb at 2.24 Å and 2 K at 2.87 and 3.47 Å. O3 has 2 W at 1.80 and 2.24 Å (136° apart) and 2 K at 2.79 and 2.84 Å. O4 has 1 W at 1.82 Å, 2 Yb at 2.28 and 2.78 Å and 1 K at 3.09 Å. The shortest W–W distance is 3.27 Å, Yb–W 3.57 Å, K–W 3.67 Å and K–Yb 3.75 Å.", "DFT ends in this structure both from the starting structure and from a learned potential's guess.", "Elemental O couldn't be calculated in AM05, so there is no formation energy.", "Magnetism: ferromagnetic, with a net moment of 1.00 μB per formula unit (μ₀M = 0.074 T). The moments within atomic spheres, whose radii are about 0.4 of each atom's shortest bond and so grow with it, are Yb 0.81, O1 0.03 μB.", "This is the lowest state found from eight collinear starts. On the structure relaxed from parallel spins, rougher runs with fewer k-points give the states these energies in meV per Yb, by the share of Yb–Yb pairs that are opposed: parallel, 0; half at 4.08 Å and half at 6.01 Å, +15.5; none at 4.08 Å and all at 6.01 Å, +21; all at 4.08 Å and all at 6.01 Å, +26. The list leaves out further states, from +29 up.", "Band gap (AM05): none, so it is a metal. Its Fermi level lies less than 0.1 eV below a gap of about 3.0 eV, with 2 holes between them for every 24 atoms. The density of states at the Fermi level, averaged over about 0.1 eV, is 1.17 per eV per atom. Its spin polarisation is 100%, in favour of the minority spin. It is a half-metal: the majority spin has a gap of 3.45 eV, with the Fermi level 0.34 eV above the gap's lower edge."]}, "run_times": {"this_calculation": ["The learned potential PET-MAD, first guess at the structure, which DFT may not use (24 atoms): 14 s on 4 vCPUs (AMD EPYC).", "VASP, AM05 single point, 14 runs: from 6.8 min (24 atoms, 48 k-points, light settings) to 4.1 h (48 atoms, 24 k-points, spin-polarised, light settings) on 32 vCPUs, summing to 18 h.", "The learned potential PET-OMat, finite-difference Hessian to precondition DFT's relaxation, 5 runs: from 12 s (24 atoms) to 21 s (48 atoms) on 4 vCPUs, summing to 77 s.", "VASP, AM05 relaxation, 2 runs (24 atoms, spin-polarised): 79 min (4×4×4 k-mesh, 7 steps) and 2.8 h (3×3×3 k-mesh, 13 steps) on 32 vCPUs (AMD EPYC).", "VASP, AM05 relaxation, unfinished, 3 runs (spin-polarised): from 5.0 h (48 atoms, 32 k-points) to 10 h (24 atoms, 160 k-points) on 32 vCPUs (AMD EPYC), summing to 20 h.", "VASP, AM05 single point, unfinished, 2 runs (48 atoms, 80 k-points, spin-polarised): 10 h each on 32 vCPUs.", "VASP, AM05 single point with band energies, 3 runs (24 atoms, 160 k-points, bands at 179 k-points, spin-polarised): 70 min to 1.8 h each on 32 vCPUs (AMD EPYC), summing to 4.2 h.", "Together these used 2110 vCPU-hours."]}}